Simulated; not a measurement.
{"formula": "CH2N4O", "space_group": "P4_12_12", "property": "relaxed structure and formation energy", "method": {"name": "r²SCAN+rVV10", "program": "dft", "known_error": "On molecular and organic crystals with hydrogen in our tests, none with a Hubbard U, it put 14 formation energies 0.1 eV per atom below their measured enthalpies, and made volumes 5% too small, on average. Its competing phases and elements may have used any of our builds. Put on one zero, their energies agreed within 0.13 meV per atom in nine of ten, but about one magnetic run in fifty ended in another state."}, "notes": ["The hull is built from a list of measured and predicted phases of these elements, in the same method. Most of those were relaxed by a learned potential and then loosely by DFT, which in a few left the potential's cell as it was.", "The formation energy leaves out zero-point energy, which matters with so much hydrogen, and in our tests those of compounds rich in N–H bonds lay 0.06 to 0.19 eV per atom below their measured enthalpies.", "The cohesive energy is relative to free atoms, and not to free molecules.", "An organic compound can lie far above the hull and still keep, since its bonds change only over high barriers.", "The groups are judged by their atoms' distances, and leave out bonds to metals.", "A label such as N1 counts that element's sites, in the structure's order.", "The formation energy is relative to graphite, H₂ molecules, O₂ molecules and N₂ molecules.", "Our list of phases has no other structure of this formula, so none was compared.", "In a crystal of molecules, the gap in r²SCAN+rVV10 was typically 35 to 45% narrower than by G₀W₀ in our tests."], "values": {"formation_energy_eV_per_atom": -0.175, "energy_above_hull_meV_per_atom": 272, "cohesive_energy_eV_per_atom": 4.48, "band_gap_eV": 4.76, "gap_is_direct": true, "least_direct_gap_eV": 4.76, "density_g_per_cm3": 1.81, "volume_Å3_per_atom": 9.88, "magnetic_order": "none", "covalent_groups_of_non_metals_per_formula_unit": {"CH2N4O": 1}, "dimensions_of_bonding": 0, "is_polar": false, "nearest_neighbours_Å": {"H–N": 1.04, "C–O": 1.25, "N–N": 1.27}, "neighbours": {"C": "1 O at 1.25 Å and 2 N at 1.35 Å", "H": "1 N at 1.04 Å, facing 1 O at 1.70 Å (N–H···O 170°)", "O": "1 C at 1.25 Å", "N1": "1 H at 1.04 Å, 1 N at 1.35 Å and 1 C at 1.35 Å (N–N–C 111°)", "N2": "2 N at 1.27 and 1.35 Å (108° apart)"}, "lowest_mixture_of_other_formulas": [{"formula": "N2", "space_group": "P4_2/mnm", "share_of_atoms": 0.438, "formation_energy_eV_per_atom": -0.047, "structure_is_from": "the Materials Project"}, {"formula": "NH4HCO3", "space_group": "Pccn", "share_of_atoms": 0.312, "formation_energy_eV_per_atom": -0.965, "structure_is_from": "the Materials Project"}, {"formula": "NH4CH2O2N", "space_group": "Ibam", "share_of_atoms": 0.172, "formation_energy_eV_per_atom": -0.731, "structure_is_from": "the Materials Project"}, {"formula": "C", "share_of_atoms": 0.078}], "energy_above_that_mixture_meV_per_atom": 272}, "measured": ["Measured at 296 K: a = 5.497 Å and c = 11.137 Å (Ohno et al., Acta Crystallographica C, 1998; COD 2007511). The relaxed volume is 6.1% smaller. In the measured cell, the relaxed fractional coordinates put every atom but H within 0.12 Å of its measured place, and every H within 0.28 Å. A measured place of H is often rough, above all where it was found with X-rays, which hardly see H and put it too near the atom that it is bonded to.", "Measured: volume 10.51 Å³/atom (296 K, diffraction)."], "structure": {"cell": {"a": 5.369, "c": 10.965}, "sites": [["C", "4a", 0.0156, 0.0156, 0], ["H", "8b", 0.1348, 0.7344, 0.1271], ["O", "4a", 0.1799, 0.1799, 0], ["N", "8b", 0.0119, 0.7959, 0.0608], ["N", "8b", 0.1707, 0.7001, 0.7871]], "relaxed_in": "r²SCAN+rVV10", "before_relaxation": {"source": "a measured one from the Crystallography Open Database", "space_group": "P4_12_12", "cell": {"a": 5.497, "c": 11.137}, "sites": [["C", "4a", 0.0234, 0.0234, 0], ["H", "8b", 0.1183, 0.7722, 0.1137], ["O", "4a", 0.1831, 0.1831, 0], ["N", "8b", 0.0157, 0.8138, 0.0627], ["N", "8b", 0.1887, 0.6901, 0.7885]]}}, "notes_on_the_results": {"notes": ["DFT reaches this structure both by itself and after a learned potential has taken the relaxation's first steps. No distortion of lower symmetry was looked for, except any that an order of spins or orbitals brings, so the crystal may be unstable against one.", "Its volume ends 6% smaller than in the measured structure from which it began. The calculation leaves out thermal and zero-point expansion.", "The strongest bonds, judged by their lengths, form separate CH₂ON₄ groups, and the shortest contact between those is H–O at 1.70 Å. Between atoms other than H it is O–N at 2.73 Å.", "The relaxed crystal is itself among the listed phases, and the Materials Project or the COD lists a sample in its space group.", "No moments survive from a start with parallel spins.", "The band gap is direct, at a point near k = (0.43, 0.43, 0). The valence bands are as high at M, to within 0.01 eV. Here k is in the reciprocal axes of the conventional cell."]}, "run_times": {"relaxation_and_ground_state": ["The learned potential PET-MAD, first guess at the structure, which DFT may not use (32 atoms): 19 s on 4 vCPUs (Intel Xeon).", "r²SCAN+rVV10 single point, 2 runs (32 atoms, 32 k-points, spin-polarised): 14 to 17 s each on 4 vCPUs.", "r²SCAN+rVV10 relaxation, 4 runs (32 atoms): from 19 s (128 k-points, 2 steps) to 37 s (32 k-points, 12 steps) on 4 vCPUs (Intel Xeon), summing to 1.8 min.", "r²SCAN+rVV10 single point with band energies, 3 runs (32 atoms, 36 k-points): from 11 s (bands at 18 k-points) to 32 s (bands at 43 k-points) on 4 vCPUs, summing to 57 s.", "Together these used 14 vCPU-minutes."]}}